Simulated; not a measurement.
{"formula": "Sr2Zn2O2SeS", "space_group": "P3m1", "property": "point defect", "of": {"defect": "S vacancy"}, "method": {"name": "r²SCAN supercell at one k-point, searched from several starting structures in PBEsol, corrected for its size, and set against HSE06's band edges", "program": "VASP 6.6.1, with our DFT code for the band edges and the permittivity, and pydefect 0.10.1 for the correction", "known_error": "Seven anion vacancies' levels were 0.6 eV from measured ones on average; formation energies were 0.5 eV off for Schottky and Frenkel pairs, nearly all in halides, and a like calculation of neutral oxygen vacancies was 0.8 eV off."}, "notes": ["Charges from +2 to −2 were calculated, in a supercell of 56 atoms whose images lie 10.5 Å apart. There, at one mean-value k-point, away from Γ, VASP relaxed 13 defect structures with PBEsol, and then, with r²SCAN, the best at each charge that the defect held. A relaxation stops, often at its first step in the second functional, once it is predicted to gain under 4 meV more in the first or 8 meV in the second, and that gain is counted. One that runs out of steps may have up to 50 meV left. The size correction (after Kumagai and Oba) uses a static permittivity of 9.2 to 10.9 by axis.", "The remaining notes are on the crystal's structure and ground state.", "The gap in r²SCAN is typically 20 to 30% too narrow, by our tests."], "caution": "Some of these results are doubtful; see the notes after them.", "values": {"host_band_gap_eV": 3.1, "stable_charges": [2, 0, -1, -2], "transition_levels": [{"charges": "+2/0", "above_valence_band_eV": 1.53, "below_conduction_band_eV": 1.57}, {"charges": "0/-1", "above_valence_band_eV": 2.77, "below_conduction_band_eV": 0.33}, {"charges": "-1/-2", "above_valence_band_eV": 3.01, "below_conduction_band_eV": 0.09}], "formation_energy_with_fermi_level_at_valence_band_top_eV": {"+2": -1.23, "+1": 0.47, "0": 1.82, "-1": 4.6, "-2": 7.61}, "formation_energy_with_fermi_level_in_mid_gap_eV": 1.82, "growth_for_these_energies": {"favours_the_defect": "most", "chemical_potentials_from_elements_at_0_K_eV": {"S": -2.18}, "in_equilibrium_with": ["solid ZnO from the Materials Project", "solid SrZnOS from OQMD", "solid Sr₄Zn₅₁ from the Materials Project", "solid SrZnO₂ from the Materials Project"]}, "opposite_growth": {"chemical_potentials_from_elements_at_0_K_eV": {"S": -1.09}, "in_equilibrium_with": ["solid ZnO from the Materials Project", "solid SrZnOS from OQMD", "solid ZnS from the Materials Project", "solid SrSO₄ from the Materials Project"], "adds_to_formation_energy_eV": 1.09}, "unpaired_electrons": {"+2": 0, "0": 0, "-1": 1, "-2": 0}, "capture_of_a_carrier": {"charge_before": 1, "captures": "hole", "zero_phonon_line_eV": 1.7, "relaxation_energy_eV": 0.93, "mean_phonon_energy_meV": 28, "huang_rhys_factor": 33.6, "classical_barrier_to_nonradiative_capture_eV": 0.16, "emission_peak_if_radiative_eV": 0.78, "emission_width_at_300_K_eV": 0.54}}, "structure": {"cell": {"a": 3.968, "c": 11.684}, "sites": [["Sr", "1a", 0, 0, 0], ["Sr", "1b", "1/3", "2/3", 0.4887], ["Zn", "1c", "2/3", "1/3", 0.2643], ["Zn", "1c", "2/3", "1/3", 0.7754], ["O", "1c", "2/3", "1/3", 0.4257], ["O", "1c", "2/3", "1/3", 0.9369], ["Se", "1a", 0, 0, 0.6931], ["S", "1b", "1/3", "2/3", 0.1945]], "relaxed_in": "r²SCAN", "starting_structure": "a calculated one from the Open Quantum Materials Database"}, "ground_state": {"method": "r²SCAN", "program": "our DFT code", "energy_above_hull_meV_per_atom": 3, "magnetic_order": "none"}, "notes_on_the_results": {"notes": ["Aligned by the mean electrostatic potential, HSE06's valence-band top lies 0.39 eV below r²SCAN's, and its conduction-band bottom 0.18 eV above r²SCAN's, whose gap is 2.53 eV with the supercell's settings. Unless it is said below, a deep level stays put while those edges move, so its depth changes by that edge's shift.", "The level (+2/0) takes more than one electron at once (negative U), and there the charge +1 lies 0.18 eV higher.", "At a charge of +2, its 3 nearest Zn (at first 2.43 Å away) move about 0.6 Å outwards. At a charge of 0, its 3 nearest Zn (at first 2.43 Å away) move by up to 0.5 Å outwards and 0.5 Å inwards. At a charge of −1, with one unpaired electron and 38% of the atoms' spin on one Zn, its 3 nearest Zn (at first 2.43 Å away) move by 0.3 to 0.5 Å inwards. At a charge of −2, one Zn atom nearby moves 1.1 Å towards the site, and then has 1 O at 1.98 Å, while 2 other Zn atoms move 0.6 to 0.9 Å.", "These energies put the crystal 3 meV per atom above its competing phases of other formulas, which is within the functional's error, so it is taken as level with them, which narrows the chemical potentials' range or fixes them.", "At a charge of +1 the defect can capture a hole from the valence-band top, which frees 1.70 eV. The atoms then move, by 5.0 amu^½ Å in mass-weighted distance, and give 0.93 eV to phonons, so the emission peaks at 0.78 eV. Of that relaxation, 0.27 eV is the correction for the cell's size, mostly for the ions' polarisation beyond it. The motion and its forces are only those within the cell. By the forces that set off that motion, the phonons' mean energy is 28 meV, and so the Huang–Rhys factor is 34. That makes the band 0.38 eV wide at half its height in the cold, and 0.54 eV at 300 K. The two states' parabolas cross 0.16 eV up, which is the classical barrier to capture without light. Any error in HSE06's gap passes into these energies. This capture is at the level (+2/+1), 1.70 eV above the valence-band top and 1.39 eV below the conduction-band bottom. That isn't among the levels above, since the state at a charge of +1 misses being stable by 0.18 eV where it comes nearest. In that state, with one unpaired electron and 43% of the atoms' spin on two Zn and two O, its 3 nearest Zn (at first 2.43 Å away) move about 0.3 Å outwards. Stiff modes rule the phonons' mean energy, so the Huang–Rhys factor is a lower bound. In our tests in GaN, this method's emission peaks were 0.15 to 0.9 eV too low.", "That near the conduction-band bottom, and at so high a charge, (−1/−2) may not lie in the gap at all, given the error of the correction for the cell's size.", "O₂ is taken as no richer than at 1000 K and 1 bar, and all else is at 0 K. With the Fermi level less than 0.61 eV above the valence-band top its energy is below zero, so it would form until it had pushed the Fermi level back.", "The level (−1/−2) lies inside r²SCAN's own conduction band, and would leave the gap if it moved with that edge to HSE06's. The charge −1 is stable by only 0.12 eV, which is within this method's error, so it may not be stable at all. Only the nearest neighbours are listed, so longer bonds may be left out. HSE06 often makes so wide a gap too narrow, by a few tenths of an eV or, in the widest, by over 2 eV, so levels may lie further from one edge or both than is given, and one just inside the true gap may be missed. The edges' error also passes into the formation energies of charged states, and of those with a shallow or localised carrier."]}, "run_times": {"this_property": ["Our DFT code, r²SCAN single point (8 atoms, 72 k-points): 7 s on 4 vCPUs (AMD EPYC).", "Our DFT code, HSE06 single point (8 atoms, 72 k-points): 36 s on 16 vCPUs (AMD EPYC).", "Our DFT code, r²SCAN single point with band energies (8 atoms, 144 k-points, bands at 4 k-points): 7 s on 4 vCPUs (AMD EPYC).", "Our DFT code, r²SCAN DFPT Γ-point phonons, permittivity and Born charges with their ground state (8 atoms, 144 k-points, further k-points of its own for the field's response): 40 s on 16 vCPUs (AMD EPYC).", "pydefect, finite-size charge corrections, 16 runs: 2 to 3 s each on 4 vCPUs, summing to 37 s.", "Its runs, timed or not, include those on the perfect crystal, and any on an element, but not those behind its hull of competing phases."]}}